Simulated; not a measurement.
{"formula": "Zr2WO4(PO4)2", "space_group": "Pbcn", "property": "electronic permittivity and Born charges", "method": {"name": "HSE06 perturbation theory, with the ions held, on the structure from r²SCAN", "program": "dft", "known_error": "In our tests of HSE06 on 19 crystals without moments, the electronic permittivity was typically 2% from the measured one, and at worst 35% too low."}, "notes": ["The indices and the reflectance, at normal incidence, hold well below the gap and above the vibrations, and the polarisability is by Clausius and Mossotti's relation. A single permittivity is a mean over directions, and the single index and the reflectance follow from the mean electronic permittivity. The principal indices are listed lowest first, and the birefringence is their spread.", "Tensors have x along a and y in the plane of a and b, and a Born tensor is that of the atom at its site's listed position, with a row for each direction of the field. An element's sites are numbered in the structure's order.", "The structure's stability wasn't tested in HSE06.", "The values leave out spin–orbit coupling.", "The remaining notes are on the crystal's structure and ground state.", "In a wide-gap oxide of Ti, V, Nb, Ta, Mo or W, the gap in r²SCAN is typically 0 to 15% below the measured edge of absorption, by our tests."], "structure": {"cell": {"a": 12.385, "b": 9.23, "c": 9.407}, "sites": [["Zr", "8d", 0.1307, 0.226, 0.0479], ["W", "4c", 0, 0.5384, 0.25], ["P", "8d", 0.1433, 0.1169, 0.3947], ["O", "8d", 0.0279, 0.1698, 0.4168], ["O", "8d", 0.0701, 0.3503, 0.8727], ["O", "8d", 0.0939, 0.4263, 0.1602], ["O", "8d", 0.1517, 0.0449, 0.9289], ["O", "8d", 0.1764, 0.1412, 0.239], ["O", "8d", 0.2192, 0.2008, 0.4935]], "relaxed_in": "r²SCAN", "starting_structure": "a calculated one from the Materials Project"}, "values": {"electronic_permittivity": 2.9, "refractive_index": 1.7, "principal_refractive_indices": [1.678, 1.711, 1.716], "birefringence": 0.038, "reflectance_below_the_gap": 0.067, "electronic_polarisability_Å3_per_formula_unit": 24.9, "electronic_permittivity_tensor": [[2.82, 0, 0], [0, 2.93, 0], [0, 0, 2.94]], "born_charges_e": [{"site": "Zr", "mean": 5.92, "tensor": [[5.75, -0.34, -0.35], [0.02, 5.95, -0.07], [-0.26, -0.26, 6.04]]}, {"site": "W", "mean": 4.34, "tensor": [[3.71, 0, 0.17], [0, 4.55, 0], [0.12, 0, 4.74]]}, {"site": "P", "mean": 4.49, "tensor": [[4.56, 0.51, 0.99], [-0.28, 4.55, -0.53], [-0.15, -0.53, 4.38]]}, {"site": "O1", "mean": -2.12, "tensor": [[-3.6, 0.64, 0.26], [0.99, -1.5, -0.07], [0.5, -0.06, -1.24]]}, {"site": "O2", "mean": -2.01, "tensor": [[-1.32, 0.87, -0.96], [1.02, -1.95, 1.58], [-1.28, 1.69, -2.77]]}, {"site": "O3", "mean": -1.83, "tensor": [[-1.44, 0.99, 0.72], [1.14, -2.4, -1.13], [0.94, -1.32, -1.66]]}, {"site": "O4", "mean": -2.23, "tensor": [[-1.15, 0.38, 0.06], [0.06, -3.89, -1.32], [0.08, -1.2, -1.64]]}, {"site": "O5", "mean": -2.15, "tensor": [[-1.27, 0.12, -0.39], [0.13, -1.37, 0.95], [-0.05, 0.83, -3.8]]}, {"site": "O6", "mean": -2.24, "tensor": [[-3.4, -1.16, -1.26], [-0.82, -1.65, -0.46], [-0.93, -0.49, -1.68]]}]}, "ground_state": {"method": "r²SCAN", "program": "dft", "energy_above_hull_meV_per_atom": 5, "magnetic_order": "none"}, "run_times": {"this_property": ["HSE06 single point (68 atoms, 4 k-points): 60 s on 16 vCPUs (Intel Xeon).", "HSE06 DFPT permittivity and Born charges with their ground state (68 atoms, 4 k-points, further k-points of its own for the field's response): 7.7 min on 32 vCPUs (Intel Xeon).", "Together these used 4.4 vCPU-hours."]}}